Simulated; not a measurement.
{"formula": "K6Sn3As5", "space_group": "Pmmn", "property": "Mössbauer parameters", "of": {"nucleus": "119Sn"}, "method": {"name": "r²SCAN+rVV10", "program": "dft", "known_error": "In our tests its isomer shifts missed 27 measured ones by 0.12 mm/s on average, and its splittings were typically a quarter off, and too large for tin(II)."}, "notes": ["The parameters are for atoms at rest. Velocities are for the γ ray of 23.87 keV. The splitting has the sign of eQVzz, for the excited level's tabulated quadrupole moment Q of −132 mb (Stone, IAEA, INDC(NDS)-0833, 2021). A site's number counts its element's sites in the structure's order.", "The isomer shift is against CaSnO₃ or SnO₂, from the density at the nucleus by a straight line that is fitted to the measured shifts of 27 sites. How well it ranks similar crystals hasn't been tested.", "Spin–orbit coupling is left out, which can move the gradients at and beside Sn. In our tests it moved some heavy elements' by next to nothing, and Bi's in Bi₂Se₃ by over half."], "caution": "The crystal's structure or ground state is in some doubt; see the notes after the results.", "values": {"sites": {"Sn1": {"isomer_shift_mm_per_s": 2.19, "quadrupole_splitting_mm_per_s": 1.19, "Vzz_1e21_V_per_m2": -14.3, "asymmetry": 0.11, "Vzz_axis": "at 59° to its shortest bond (to As)"}, "Sn2": {"isomer_shift_mm_per_s": 1.98, "quadrupole_splitting_mm_per_s": -0.4, "Vzz_1e21_V_per_m2": 4.66, "asymmetry": 0.39, "Vzz_axis": "at 54° to its shortest bond (to As)"}, "Sn3": {"isomer_shift_mm_per_s": 1.74, "quadrupole_splitting_mm_per_s": -0.44, "Vzz_1e21_V_per_m2": 5.35, "asymmetry": 0.12, "Vzz_axis": "at 88° to its shortest bond (to As)"}}, "mean_isomer_shift_mm_per_s": 1.97}, "structure": {"origin_choice": 2, "cell": {"a": 10.699, "b": 14.723, "c": 10.873}, "sites": [["K", "2a", 0.25, 0.25, 0.0985], ["K", "2b", 0.25, 0.75, 0.5847], ["K", "4e", 0.25, 0.0306, 0.5867], ["K", "8g", 0.0432, 0.1014, 0.8944], ["K", "8g", 0.0478, 0.1014, 0.2984], ["Sn", "4e", 0.25, 0.6228, 0.8799], ["Sn", "4e", 0.25, 0.6475, 0.2658], ["Sn", "4f", 0.0805, 0.25, 0.6034], ["As", "2a", 0.25, 0.25, 0.4236], ["As", "2a", 0.25, 0.25, 0.7831], ["As", "4e", 0.25, 0.5207, 0.0901], ["As", "4f", 0.5686, 0.25, 0.0986], ["As", "8g", 0.0581, 0.6054, 0.4086]], "relaxed_in": "r²SCAN+rVV10", "starting_structure": "a measured one from the Crystallography Open Database"}, "ground_state": {"method": "r²SCAN+rVV10", "program": "dft", "energy_above_hull_meV_per_atom": 0, "magnetic_order": "none"}, "notes_on_the_results": {"notes": ["By Löwdin's projections, Sn1's valence shell holds 1.55 s and 2.56 p electrons, of which the p orbital along the axis of Vzz holds 1.06 electrons, and the two across it 0.75 each on average; Sn2's valence shell holds 1.39 s and 2.37 p electrons, of which the p orbital along the axis of Vzz holds 0.79 electrons, and the two across it 0.79 each on average; Sn3's valence shell holds 1.29 s and 2.35 p electrons, of which the p orbital along the axis of Vzz holds 0.78 electrons, and the two across it 0.78 each on average. These counts move charge from anions to cations, so they compare only between sites with like neighbours, and to about 0.03 electron. In our tests such counts followed large changes of a gradient, but not always those of about 10%. In a few test crystals an s electron was worth about +3.6 mm/s of shift, and a p electron −0.4.", "The remaining notes are on the crystal's structure and ground state.", "At its size, the gap in r²SCAN+rVV10 is typically 20 to 40% too narrow, by our tests, and can be under half the real one."]}, "run_times": {"this_property": ["r²SCAN+rVV10 single point with electric field gradients (56 atoms, 24 k-points): 83 s on 16 vCPUs (Intel Xeon).", "r²SCAN+rVV10 single point (56 atoms, 24 k-points): 2.2 min on 16 vCPUs (Intel Xeon).", "Together these used 58 vCPU-minutes."]}}